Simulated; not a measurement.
{"formula": "Nb3Br7Cl", "space_group": "P3m1", "property": "magnetic ground state among collinear orders", "method": {"name": "r²SCAN+rVV10", "program": "dft", "known_error": "On insulators without a U in our tests, it told rightly whether a magnet has a net moment or is an antiferromagnet in 124 of 135, missed measured ordered moments by 0.4 μB on average, and gave an order to 9 of 22 that really have none. Its competing phases and elements may have used any of our builds. Put on one zero, their energies agreed within 0.13 meV per atom in nine of ten, but about one magnetic run in fifty ended in another state."}, "notes": ["The moments are spins alone, and a site's is that within a sphere whose radius is about 0.4 of its atom's shortest bond."], "caution": "Some of these results are doubtful; see the notes after them.", "values": {"magnetic_order": "antiferromagnetic", "kind_of_order_is_decided_in_this_method": true, "net_moment_μB_per_formula_unit": 0.0, "site_moments_μB": {"Nb": [0.17, -0.17]}, "list_of_orders": [{"order": "the ground state's order (spins opposed in none of the Nb–Nb pairs at 4.21 Å and all at 6.48 Å)", "energy_meV_per_magnetic_atom": -1.6}, {"order": "spins opposed in 2/3 of the Nb–Nb pairs at 4.21 Å and all at 6.48 Å", "energy_meV_per_magnetic_atom": -0.4}, {"order": "parallel spins", "energy_meV_per_magnetic_atom": 0}, {"order": "spins opposed in 2/3 of the Nb–Nb pairs at 4.21 Å and none at 6.48 Å", "energy_meV_per_magnetic_atom": 1.1}]}, "structure": {"cell": {"a": 7.052, "c": 6.479}, "sites": [["Nb", "3d", 0.199, 0.801, 0], ["Br", "1a", 0, 0, 0.2167], ["Br", "3d", 0.5007, 0.4993, 0.2709], ["Br", "3d", 0.8309, 0.1691, 0.7745], ["Cl", "1b", "1/3", "2/3", 0.721]], "relaxed_in": "r²SCAN+rVV10", "starting_structure": "a calculated one from the Alexandria database"}, "ground_state": {"method": "r²SCAN+rVV10", "program": "dft", "energy_above_hull_meV_per_atom": 5}, "notes_on_the_results": {"notes": ["By their coarse meshes of k-points, the list's energies can be several meV off.", "Spins are parallel out to 6.15 Å, and opposed in all of the Nb–Nb pairs at 6.48 Å and in none at 7.05 Å. The spins form alternating (001) layers, 6.5 Å apart.", "This is the lowest state found from 15 collinear starts. The list's distances and energies, per Nb, are from rougher runs with fewer k-points, on the structure relaxed from parallel spins. With the full k-points, and relaxed only where that promised a gain, this state lies 1.6 meV per Nb below parallel spins. Relaxing this order promised next to no gain, so its structure is the one to which the parallel start relaxed. The list leaves out the state without moments, which lies at +40.", "Where a spin is spread over several atoms, as here, the gap in r²SCAN+rVV10 was typically about half of HSE06's in our tests."]}}